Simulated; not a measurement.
{"formula": "CaSn2O4", "space_group": "Imma", "property": "effective masses", "method": {"name": "r²SCAN without spin–orbit coupling or phonons, as the bare bands' conductivity masses, averaged over each edge's carriers at 300 K", "program": "The DFT code and BoltzTraP2 26.3.1", "known_error": "In our tests against HSE06 with spin–orbit coupling, r²SCAN's mean masses were 8% off for the electrons of 12 semiconductors and 13% off for the holes of nine, which were mostly too light."}, "notes": ["A carrier's mass is the harmonic mean over directions.", "The distance to the next band is the least at one k-point, among the states within 0.1 eV of the edge.", "Coordinates of k are in the reciprocal axes of the conventional cell.", "The remaining notes are on the crystal's structure and ground state.", "The gap in r²SCAN is typically 20 to 30% too narrow, by our tests."], "caution": "The crystal's structure or ground state is in some doubt; see the notes after the results.", "structure": {"cell": {"a": 6.241, "b": 7.549, "c": 9.138}, "sites": [["Ca", "4a", 0, 0, 0], ["Sn", "4c", 0.25, 0.25, 0.25], ["Sn", "4e", 0, 0.25, 0.6297], ["O", "8h", 0, 0.0687, 0.2475], ["O", "8i", 0.2452, 0.25, 0.0195]], "relaxed_in": "r²SCAN", "starting_structure": "a calculated one from the Alexandria database"}, "values": {"electron_mass_mₑ": 0.59, "electron_masses_by_direction_mₑ": {"along a": 0.42, "along b": 0.73, "along c": 0.75}, "electron_density_of_states_mass_mₑ": 0.61, "effective_density_of_conduction_states_at_300_K_per_cm3": 1.2e+19, "conduction_bottom_at": "Γ", "distance_to_the_next_conduction_band_eV": 0.91, "hole_mass_mₑ": 0.88, "hole_masses_by_direction_mₑ": {"along b": 0.51, "along a": 1.4, "along c": 1.4}, "hole_density_of_states_mass_mₑ": 1.5, "effective_density_of_valence_states_at_300_K_per_cm3": 4.6e+19, "valence_top_at": "near k = (0, 0.6, 0)", "distance_to_the_next_valence_band_eV": 0.65}, "ground_state": {"method": "r²SCAN", "program": "dft", "energy_above_hull_meV_per_atom": 119, "magnetic_order": "none"}, "notes_on_the_results": {"notes": ["The remaining notes are on the crystal's structure and ground state.", "Learned potentials relaxed some other structures of this formula and put them higher, and DFT didn't calculate them, so one may still be lower."]}, "run_times": {"this_property": ["r²SCAN single point with band energies, 2 runs (14 atoms, 45 k-points): 8 s (bands at 4 k-points) and 17 s (bands at 54 k-points) on 4 vCPUs (AMD EPYC).", "r²SCAN single point with band energies, 4 runs (14 atoms, 45 k-points): from 8 s (bands at 246 k-points) to 18 s (bands at 320 k-points) on 16 vCPUs (AMD EPYC), summing to 52 s.", "BoltzTraP2, band interpolation and Boltzmann transport (14 atoms, 3 bands, 507 irreducible k-points): 20 s on 4 vCPUs (AMD EPYC).", "Together these used 17 vCPU-minutes."]}}